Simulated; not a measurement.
{"formula": "AgP2HS6", "space_group": "C2/c", "property": "Bader charges", "method": {"name": "r²SCAN, with Bader's analysis of the density", "program": "our DFT code", "known_error": "In our tests on over 100 crystals, our DFT code's and VASP's mean charges of an element differed by 0.01 e in the median, and by about 0.3 e at most, in perchlorates, where our DFT code's match a calculation with all the electrons."}, "notes": ["Sites are numbered by element in the order of the structure's list, and are given only where an element's atoms differ by 0.05 e or more.", "A Bader charge is not an oxidation state: in a salt it's usually smaller, and in an alloy it also counts how the atoms share the space.", "Our own script averages the atoms' charges, and gives any maximum of the density on a bond between two like atoms of a non-metal or metalloid to those atoms.", "The remaining notes are on the crystal's structure and ground state.", "r²SCAN puts Cu's and Ag's filled d levels too high, so such a compound's gap is typically 0.6 to 1.1 eV too narrow, and can close."], "structure": {"cell": {"a": 12.362, "b": 13.31, "c": 5.641, "beta": 114.54}, "sites": [["Ag", "4e", 0, 0.2239, 0.25], ["P", "8f", 0.2182, 0.4233, 0.6949], ["H", "4e", 0, 0.6704, 0.25], ["S", "8f", 0.1113, 0.0888, 0.1021], ["S", "8f", 0.1197, 0.2993, 0.7025], ["S", "8f", 0.1488, 0.4422, 0.2808]], "relaxed_in": "r²SCAN", "starting_structure": "a calculated one from the Alexandria database"}, "values": {"mean_charges_e": {"Ag": 0.49, "P": 1.6, "H": 0.25, "S": -0.66}, "charges_of_unlike_sites_e": {"S1": -0.84, "S2": -0.58, "S3": -0.55}, "mean_basin_volumes_Å3": {"Ag": 21.8, "P": 10.7, "H": 3.8, "S": 27.4}}, "ground_state": {"method": "r²SCAN", "program": "our DFT code", "energy_above_hull_meV_per_atom": 60, "magnetic_order": "none"}, "run_times": {"this_property": ["Our DFT code, r²SCAN single point with Bader charges (20 atoms, 90 k-points): 23 s on 16 vCPUs (Intel Xeon)."]}}